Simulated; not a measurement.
{"formula": "CaYGa", "space_group": "P6_3/mmc", "property": "relaxed structure and formation energy", "method": {"name": "r²SCAN", "program": "dft", "known_error": "On alloys and other crystals with few anions or none in our tests, it missed measured formation enthalpies by 0.05 eV per atom and volumes by 1.5% on average. Its competing phases and elements may have used any of our builds. Put on one zero, their energies agreed within 0.13 meV per atom in nine of ten, but about one magnetic run in fifty ended in another state."}, "notes": ["A learned potential took the relaxation's first steps, and DFT finished it. No distortion of lower symmetry was looked for, except any that an order of spins or orbitals brings, so the crystal may be unstable against one.", "The hull is built from a list of measured and predicted phases of these elements, in the same method. Most of those were relaxed by a learned potential and then loosely by DFT, which in a few left the potential's cell as it was.", "In our tests the cohesive energies of 22 transition metals missed by 0.4 eV per atom on average, and a compound carries its elements' errors in proportion.", "The states at the Fermi level are averaged over about 0.1 eV.", "The formation energy is relative to fcc Ca, hcp Y (ferromagnetic in r²SCAN, unlike the real metal; the moments lower that metal by about 40 meV per Y atom) and α-Ga."], "structure": {"cell": {"a": 5.173, "c": 6.741}, "sites": [["Ca", "2a", 0, 0, 0], ["Y", "2c", "1/3", "2/3", 0.25], ["Ga", "2d", "1/3", "2/3", 0.75]], "relaxed_in": "r²SCAN", "before_relaxation": {"source": "a calculated one from the Alexandria database", "space_group": "P6_3/mmc", "cell": {"a": 5.208, "c": 6.723}, "sites": [["Ca", "2a", 0, 0, 0], ["Y", "2c", "1/3", "2/3", 0.25], ["Ga", "2d", "1/3", "2/3", 0.75]]}}, "values": {"formation_energy_eV_per_atom": -0.475, "energy_above_hull_meV_per_atom": 34, "cohesive_energy_eV_per_atom": 3.49, "band_gap_eV": 0.0, "states_at_fermi_level_per_eV_per_atom": 0.12, "unenhanced_sommerfeld_coefficient_mJ_per_K2_per_mol_of_atoms": 0.29, "density_g_per_cm3": 4.22, "volume_Å3_per_atom": 26.04, "magnetic_order": "none", "dimensions_of_bonding": 3, "is_polar": false, "nearest_neighbours_Å": {"Y–Ga": 2.99, "Ca–Ca": 3.37}, "neighbours": {"Ca": "2 Ca at 3.37 Å, 6 Y at 3.43 Å and 6 Ga at 3.43 Å", "Y": "5 Ga (3 at 2.99 and 2 at 3.37 Å) and 6 Ca at 3.43 Å", "Ga": "5 Y (3 at 2.99 and 2 at 3.37 Å) and 6 Ca at 3.43 Å"}, "lowest_mixture_of_other_formulas": [{"formula": "YGa", "space_group": "Cmcm", "share_of_atoms": 0.667, "formation_energy_eV_per_atom": -0.764, "structure_is_from": "the Materials Project"}, {"formula": "Ca", "share_of_atoms": 0.333}], "energy_above_that_mixture_meV_per_atom": 34}, "notes_on_the_results": {"notes": ["Another structure of this formula, one from Alexandria in space group Pnma, lies 13 meV per atom below the crystal. That structure has a formation energy of −0.488 eV per atom and 27.0 Å³ per atom, and is listed with 12 atoms in its primitive cell. On its own mesh of k-points, that structure's gap is zero in r²SCAN.", "No lower state came from starting with parallel spins.", "It has no gap, as the valence and conduction bands overlap, by at least 0.34 eV."]}, "run_times": {"relaxation_and_ground_state": ["The learned potential PET-MAD, first guess at the structure, which DFT may not use (6 atoms): 15 s on 4 vCPUs (AMD EPYC).", "r²SCAN single point, 5 runs (6 atoms): from 4 s (294 k-points, light settings) to 9 s (100 k-points, spin-polarised) on 4 vCPUs (AMD EPYC), summing to 37 s.", "r²SCAN relaxation (6 atoms, 294 k-points, 5 steps): 10 s on 4 vCPUs (AMD EPYC).", "r²SCAN single point with band energies, 3 runs (6 atoms, 384 k-points): from 8 s (bands at 146 k-points) to 9 s (bands at 33 k-points) on 4 vCPUs (AMD EPYC), summing to 25 s.", "r²SCAN single point with band energies (6 atoms, 384 k-points, bands at 373 k-points): 7 s on 16 vCPUs (AMD EPYC).", "Together these used 7.7 vCPU-minutes."]}}